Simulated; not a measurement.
{"formula": "OsO2", "space_group": "Pa-3", "property": "Bader charges", "method": {"name": "r²SCAN, with Bader's analysis of the density", "program": "our DFT code", "known_error": "In our tests on over 100 crystals, our DFT code's and VASP's mean charges of an element differed by 0.01 e in the median, and by about 0.3 e at most, in perchlorates, where our DFT code's match a calculation with all the electrons."}, "notes": ["A Bader charge is not an oxidation state: in a salt it's usually smaller, and in an alloy it also counts how the atoms share the space.", "Our own script averages the atoms' charges, and gives any maximum of the density on a bond between two like atoms of a non-metal or metalloid to those atoms.", "Electrons between the atoms, as in an electride, count as an atom's unless the density has a maximum there.", "The values leave out spin–orbit coupling.", "The remaining notes are on the crystal's structure and ground state.", "A real form can lie above another if it is made at high pressure or temperature. DFT can also misrank two forms, as r²SCAN puts rutile above anatase, and hcp Co above bcc."], "caution": "The crystal's structure or ground state is in some doubt; see the notes after the results.", "values": {"mean_charges_e": {"Os": 1.99, "O": -0.99}, "mean_basin_volumes_Å3": {"Os": 11.3, "O": 8.8}}, "structure": {"cell": {"a": 4.879}, "sites": [["Os", "4a", 0, 0, 0], ["O", "8c", 0.3491, 0.3491, 0.3491]], "relaxed_in": "r²SCAN", "starting_structure": "a calculated one from the Materials Project"}, "ground_state": {"method": "r²SCAN", "program": "our DFT code", "energy_above_hull_meV_per_atom": 76, "magnetic_order": "none"}, "notes_on_the_results": {"notes": ["The remaining notes are on the crystal's structure and ground state.", "The crystal lies 76 meV per atom above another structure of this formula, a measured one (COD 9007542) in space group P4_2/mnm."]}, "run_times": {"this_property": ["Our DFT code, r²SCAN single point with Bader charges (12 atoms, 686 k-points): 13 s on 4 vCPUs (AMD EPYC)."]}}